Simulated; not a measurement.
{"formula": "SrCuSi2", "space_group": "P2_1/m", "property": "orbital make-up of the electronic states", "method": {"name": "r²SCAN, with Löwdin's projections of the states", "program": "our DFT code", "known_error": "In our tests on 61 crystals, our DFT code and VASP agreed within 0.05 eV on a centre and 1 point on a share nine times in ten, but another choice of orbitals often changes a share by 10 to 60% of itself, and typically moves a centre by 0.1 eV, or by 0.3 for an early metal's d and 0.7 for a metal's p."}, "notes": ["Our DFT code projects the states on free atoms' orbitals, made orthogonal by Löwdin's method, and our own script averages over energy, so counts and shares are approximate.", "A shell's centre is the mean energy of the middle 80% of its filled states, over all its element's atoms, and its marks are the means around their 10% and 90% points. Its count includes its share of the bonds, so a formally empty shell has one too.", "Energies are from the Fermi level, and states are counted down to −12 eV, or −17 for Si 3p. A shell may have gaps between its marks, so its centre is a mean and needn't be a level. Weight in a distant band can pull a mark far out, and the centre too.", "Densities of states are of both spins, and are converged to about 5%, except beside narrow peaks and in dips. Those at the Fermi level are averaged over about 0.1 eV, so beside a steep edge they take in its tail.", "The rest of the states lies in shells that aren't named, such as most elements' outer s, or in no orbital, as between the atoms. Most metals' empty p shells aren't projected on, so their neighbours' counts and shares take in part of that weight.", "The empty d shell of Sr is projected on for the shares, and not for the counts.", "The d shell of Sr is wide enough to take in part of the neighbours' states, so its weight at the Fermi level can be too high."], "values": {"filled_shells": {"Cu 3d": {"electrons_per_atom": 9.7, "centre_eV": -3.57, "lower_mark_eV": -4.4, "upper_mark_eV": -2.4}, "Si 3p": {"electrons_per_atom": 3.3, "centre_eV": -3.01, "lower_mark_eV": -6.9, "upper_mark_eV": -0.7}}, "states_at_the_fermi_level_per_eV_per_atom": 0.25, "mean_states_per_eV_per_atom_in_ranges_from_the_fermi_level": {"−1.5 to 0 eV": 0.42, "−0.3 to 0 eV": 0.28, "0 to 0.3 eV": 0.24, "0 to 1.5 eV": 0.24}, "shares_at_the_fermi_level_percent": {"Si 3p": 54, "Sr 4d": 25, "Cu 3d": 10, "the rest": 10}, "states_at_the_fermi_level_per_eV_per_atom_of_its_element": {"Sr 4d": 0.25, "Cu 3d": 0.1, "Si 3p": 0.27}}, "structure": {"cell": {"a": 4.394, "b": 3.968, "c": 9.062, "beta": 102.85}, "sites": [["Sr", "2e", 0.0997, 0.25, 0.2103], ["Cu", "2e", 0.3564, 0.25, 0.6468], ["Si", "2e", 0.4635, 0.25, 0.9243], ["Si", "2e", 0.8028, 0.25, 0.5069]], "relaxed_in": "r²SCAN", "starting_structure": "a calculated one from the Alexandria database"}, "ground_state": {"method": "r²SCAN", "program": "our DFT code", "energy_above_hull_meV_per_atom": 57, "magnetic_order": "none"}, "notes_on_the_results": {"notes": ["Within 1.5 eV of the Fermi level the density of states, per eV and atom and averaged over about 0.1 eV, is highest (0.59) at −1.25 eV. Within 1.5 eV of the Fermi level it is lowest (0.19) at +0.75 eV."]}, "run_times": {"this_property": ["Our DFT code, r²SCAN single point with density of states, 2 runs (8 atoms, 288 k-points, 2,040-point k-mesh for the density of states): 23 s each on 16 vCPUs (AMD EPYC).", "Of these, the runs added for the analysis of the shells (methods run: r²SCAN) used 6.1 vCPU-minutes.", "Of these, the runs added for the analysis of the Fermi level (methods run: r²SCAN) used 6.1 vCPU-minutes.", "A calculation may also rest on runs that weren't added for it."]}}